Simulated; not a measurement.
{"material": "Pm-3m LuPd(110) on R32 Ni₃S₂(01-12)", "family": "joints between two conductors", "design": {"substrate": "Ni3S2", "film": "LuPd", "fit": 1}, "method": "One abrupt interface between two stoichiometric slabs in vacuum, at 0 K, with the film strained to the substrate. Indices are on the axes of each space group's standard setting. Each crystal was relaxed beforehand in r²SCAN+rVV10 in VASP. The learned potential PET-MAD ranked its faces and endings, and with D3 chose the arrangement, and but for magnetic metals and some other magnets set the film's thinning and inner displacements and each slab's far face, which DFT holds as they are. r²SCAN+rVV10 in our DFT code (PAW, 480 eV, dipole correction) relaxed up to 6 Å on each side of the interface, and the same atoms of each slab alone, for up to three pairs of endings. The values are those of the pair with the highest work of separation less the cost of its two cuts, which is the potential's. That pair's bare substrate is then looked up in a table, made once beforehand, of the slabs that this library's calculations relaxed for the same cut of that face. The lowest in the same cell and on the same k-mesh is taken, unless one on another mesh, or in a smaller cell that tiles this one, is clearly lower. Any with more paired anions is passed over. The table's slab is run as it stands, in this cell and on this k-mesh, and here it's 0.46 J/m² lower than the search's own. So the work of separation, the substrate's bare levels and the contact potential are that slab's. The bare film is the search's own, and may not be its lowest.", "check_against_measurements": {"summary": "The works were compared with published values for 30 pairs. The 6 pairs of solid elements, whose values rest on estimated surface energies, were 0.27 J/m² off (root mean square), but the 24 of a metal on a carbide, nitride or boride, mostly measured as liquid drops and then raised by 28% (the median by which the solid metals' calculated surface energies exceed their liquids' measured surface tensions), were 1.3 J/m² too high on average, and their differences hardly beat predicting none (1.15 against 1.26 J/m²). The work functions of 41 faces, nearly all of elements, were 0.31 eV off, and 0.11 eV too low on average. Works between other compounds, and the distance, are unchecked. About a fifth of the library was added after this comparison: most of its magnets, ordered alloys and semimetals, every crystal of over 24 atoms, and those with Pr, Nd or a noble gas.", "properties": {"work of separation": {"bar": "missed, with an error in a change of 1.18 J/m², against a bar of 0.45 and 1.44 for predicting no change", "least_change_taken_as_resolved": "1.45 J/m²"}, "contact potential": {"bar": "missed, with an error in a change of 0.41 eV, against a bar of 0.30 and 0.82 for predicting no change", "least_change_taken_as_resolved": "0.45 eV"}}}, "known_limit": "Where our DFT code holds a lanthanide's 4f shell in the core, it uses pslibrary's PAW files with an added f projector. That projector was set by agreement with VASP, so a repeat in VASP isn't wholly independent.", "warnings": ["The 4f electrons of Lu are held in the core, as for a trivalent atom, by pslibrary's PAW files with an added f projector that was set by agreement with VASP.", "Nothing tests how far the two crystals would react in time, or whether this interface could be grown. Other faces, endings or oxygen contents can give very different values."], "caution": "Some of these results are doubtful; see the notes after them.", "substrate": {"formula": "Ni3S2", "space_group": "R32", "lattice_lengths_A": [5.659, 5.659, 7.032], "face": "(01-12)", "cells_in_the_ending": 1, "outer_planes_before_relaxing": "Ni, Ni at 0.7 Å, S₂ at 1.4 Å, Ni at 2.1 Å", "on_the_relaxed_bare_face": "each element's outermost atom lies at a depth of 0.0 Å for S and 0.9 Å for Ni", "bare_work_function_eV": 5.16}, "film": {"formula": "LuPd", "space_group": "Pm-3m", "lattice_lengths_A": [3.395, 3.395, 3.395], "face": "(110)", "cells_in_the_ending": 1, "outer_planes_before_relaxing": "LuPd, LuPd at 2.4 Å", "on_the_relaxed_bare_face": "each element's outermost atom lies at a depth of 0.0 Å for Lu and 0.3 Å for Pd", "note": "The lattice lengths are the unstrained crystal's, and the bare levels the strained film's.", "bare_work_function_eV": 3.48}, "fit": "4 cells of LuPd(110) on 3 of Ni₃S₂(01-12), with [001] along [2-201], in 68.3 Å² and 115 atoms; the film is strained by +2.6% and +2.1% in the plane and −2.3% along its normal", "values": {"work_of_separation_J_per_m2": 2.52, "shortest_distance_across_A": 2.43, "contact_potential_eV": -1.68}, "standard_errors": {}, "definitions": {"work_of_separation_J_per_m2": "The energy to part the interface into two relaxed slabs, with the film still strained.", "shortest_distance_across_A": "The shortest distance between an atom of the substrate and one of the film.", "contact_potential_eV": "The film's work function less the substrate's, on the bare faces that join."}, "search": ["the learned potential PET-MAD, with D3's dispersion, relaxed 30 placings of 3 pairs of endings, and has a work of separation of 2.92 J/m² for this one, against its own bare slabs", "Ni₃S₂ ends, before relaxing and in one cell of its face, in Ni, Ni at 0.7 Å, S₂ at 1.4 Å, Ni at 2.1 Å", "LuPd ends, before relaxing and in one cell of its face, in LuPd, LuPd at 2.4 Å"], "other_endings": ["with Ni₃S₂ ending in Ni, S₂ at 0.7 Å, Ni at 1.4 Å, Ni at 2.1 Å, the search's own cells rank 0.43 J/m² behind in the same DFT, and that pair was taken no further", "with Ni₃S₂ ending in S, Ni at 0.7 Å, Ni at 1.4 Å, Ni at 2.1 Å (the cut goes through a plane of S₂, and leaves it partly filled, with S), the search's own cells rank 0.51 J/m² behind in the same DFT, and that pair was taken no further"], "bonding": "shortest distance across 2.43 Å (Pd–Ni, the film's atom first); contacts within 1.17 times their covalent radii and 0.7 Å of both atoms' shortest: Pd–Ni 10.3 per nm² at 2.43–2.71 Å, Lu–Ni 17.6 per nm² at 2.63–3.17 Å, Lu–S 7.3 per nm² at 2.68–3.28 Å", "structure": {"cell_A": [[4.021, 5.659, 0.0], [-8.043, 5.659, 0.0], [0.0, 0.0, 38.4]], "symbols": "Ni S S Ni Ni Ni S S Ni Ni Ni S S Ni Ni Ni S S Ni Ni Ni S S Ni Ni Ni S S Ni Ni Ni S S Ni Ni Ni S S Ni Ni Ni S S Ni Ni Ni S S Ni Ni Ni S S Ni Ni Ni S S Ni Ni Ni S S Ni Ni Ni S S Ni Ni Ni S S Ni Ni Lu Pd Lu Pd Lu Pd Lu Pd Lu Pd Lu Pd Lu Pd Lu Pd Lu Pd Lu Pd Lu Pd Lu Pd Lu Pd Lu Pd Lu Pd Lu Pd Lu Pd Lu Pd Lu Pd Lu Pd", "substrate_atoms": 75, "positions_from_the_learned_potential_A": [[-2.47, 7.81, 7.21], [-0.5, 8.52, 7.4], [-6.79, 5.73, 7.64], [-4.77, 4.9, 8.18], [-3.88, 7.08, 9.03], [-6.81, 4.93, 9.69], [-0.81, 5.65, 10.4], [-2.89, 8.48, 10.47], [-0.89, 7.76, 11.15], [-3.88, 9.93, 11.85], [-2.89, 7.77, 12.59], [-0.89, 8.49, 13.27], [-2.93, 5.66, 13.31], [-4.96, 4.94, 13.99], [-3.94, 7.1, 14.72], [-6.97, 4.94, 15.44], [-0.93, 5.66, 16.13], [-3.0, 8.5, 16.14], [-0.99, 7.79, 16.82], [-4.0, 9.96, 17.58], [-3.03, 7.82, 18.36], [-1.08, 8.55, 18.87], [-2.93, 5.69, 18.82], [-3.81, 4.15, 20.07], [-4.96, 6.36, 19.1], [-6.49, 7.81, 7.21], [-4.52, 8.52, 7.4], [1.25, 5.73, 7.64], [3.27, 4.9, 8.18], [0.14, 1.43, 9.03], [1.23, 4.93, 9.69], [-4.84, 5.65, 10.4], [1.13, 2.82, 10.47], [-4.92, 7.76, 11.15], [0.14, 4.27, 11.85], [1.13, 2.11, 12.59], [-4.92, 8.49, 13.27], [-6.95, 5.66, 13.31], [3.08, 4.94, 13.99], [0.08, 1.44, 14.72], [1.08, 4.94, 15.46], [-4.99, 5.68, 16.09], [1.02, 2.84, 16.18], [-5.01, 7.78, 16.83], [0.02, 4.26, 17.62], [1.09, 2.09, 18.35], [-5.02, 8.62, 19.0], [-7.1, 5.64, 19.15], [2.85, 4.97, 19.76], [0.15, 1.45, 20.59], [-2.47, 2.15, 7.21], [-0.5, 2.86, 7.4], [-2.77, 5.73, 7.64], [-0.75, 4.9, 8.18], [0.14, 7.08, 9.03], [-2.79, 4.93, 9.69], [3.21, 5.65, 10.4], [-2.89, 2.82, 10.47], [-0.89, 2.1, 11.15], [-3.88, 4.27, 11.85], [-2.89, 2.11, 12.59], [-0.89, 2.83, 13.27], [1.09, 5.66, 13.31], [-0.94, 4.94, 13.99], [0.08, 7.1, 14.72], [-2.93, 4.93, 15.45], [3.07, 5.67, 16.14], [-2.96, 2.82, 16.18], [-0.98, 2.1, 16.88], [-4.05, 4.32, 17.55], [-2.98, 2.16, 18.35], [-0.91, 2.75, 19.07], [0.86, 5.68, 19.17], [-1.21, 4.79, 19.79], [-0.29, 7.15, 20.32], [-5.6, 5.49, 31.19], [-2.59, 5.49, 30.98], [-3.59, 4.07, 28.81], [-4.59, 6.9, 28.93], [-5.6, 5.48, 26.51], [-2.58, 5.48, 26.51], [-3.6, 4.15, 24.23], [-4.5, 6.91, 24.01], [-5.71, 5.51, 21.64], [-2.51, 5.51, 22.0], [-1.58, 2.66, 31.19], [1.43, 2.66, 30.98], [0.43, 1.24, 28.81], [-0.57, 4.07, 28.93], [-1.58, 2.66, 26.51], [1.44, 2.66, 26.51], [0.4, 1.33, 24.0], [-0.69, 4.04, 24.2], [-2.01, 2.58, 21.59], [1.88, 2.69, 21.98], [-3.59, 8.32, 31.19], [-0.58, 8.32, 30.98], [-1.58, 6.9, 28.81], [-2.58, 9.73, 28.93], [-3.59, 8.31, 26.51], [-0.57, 8.31, 26.51], [-1.57, 6.9, 24.21], [-2.61, 9.76, 24.19], [-3.46, 8.16, 21.31], [-0.86, 8.58, 22.21], [0.43, 5.49, 31.19], [3.45, 5.49, 30.98], [2.44, 4.07, 28.81], [1.44, 6.9, 28.93], [0.43, 5.48, 26.51], [3.45, 5.48, 26.51], [2.5, 4.0, 24.31], [1.44, 6.89, 24.17], [0.51, 5.13, 21.87], [3.5, 5.16, 22.16]], "relaxed_positions_A": [[-2.47, 7.81, 7.21], [-0.5, 8.52, 7.4], [-6.79, 5.73, 7.64], [-4.77, 4.9, 8.18], [-3.88, 7.08, 9.03], [-6.81, 4.93, 9.69], [-0.81, 5.65, 10.4], [-2.89, 8.48, 10.47], [-0.89, 7.76, 11.15], [-3.88, 9.93, 11.85], [-2.89, 7.77, 12.59], [-0.89, 8.49, 13.27], [-2.93, 5.66, 13.31], [-4.96, 4.94, 13.99], [-3.94, 7.1, 14.72], [-6.97, 4.94, 15.43], [-0.93, 5.66, 16.13], [-3.0, 8.51, 16.13], [-0.99, 7.79, 16.81], [-3.98, 9.98, 17.58], [-3.04, 7.84, 18.34], [-1.09, 8.52, 18.88], [-2.93, 5.7, 18.82], [-3.79, 4.14, 20.08], [-4.96, 6.36, 19.08], [-6.49, 7.81, 7.21], [-4.52, 8.52, 7.4], [1.25, 5.73, 7.64], [3.27, 4.9, 8.18], [0.14, 1.43, 9.03], [1.23, 4.93, 9.69], [-4.84, 5.65, 10.4], [1.13, 2.82, 10.47], [-4.92, 7.76, 11.15], [0.14, 4.27, 11.85], [1.13, 2.11, 12.59], [-4.92, 8.49, 13.27], [-6.95, 5.66, 13.31], [3.08, 4.94, 13.99], [0.08, 1.44, 14.72], [1.08, 4.94, 15.47], [-4.99, 5.67, 16.1], [1.03, 2.84, 16.19], [-5.02, 7.79, 16.82], [0.03, 4.28, 17.62], [1.1, 2.1, 18.37], [-5.04, 8.65, 19.01], [-7.06, 5.58, 19.2], [2.88, 5.04, 19.75], [0.25, 1.45, 20.63], [-2.47, 2.15, 7.21], [-0.5, 2.86, 7.4], [-2.77, 5.73, 7.64], [-0.75, 4.9, 8.18], [0.14, 7.08, 9.03], [-2.79, 4.93, 9.69], [3.21, 5.65, 10.4], [-2.89, 2.82, 10.47], [-0.89, 2.1, 11.15], [-3.88, 4.27, 11.85], [-2.89, 2.11, 12.59], [-0.89, 2.83, 13.27], [1.09, 5.66, 13.31], [-0.94, 4.94, 13.99], [0.08, 7.1, 14.72], [-2.94, 4.94, 15.45], [3.08, 5.67, 16.14], [-2.96, 2.83, 16.19], [-0.97, 2.11, 16.89], [-4.05, 4.31, 17.55], [-2.97, 2.15, 18.35], [-0.88, 2.77, 19.07], [0.88, 5.71, 19.18], [-1.18, 4.84, 19.78], [-0.2, 7.2, 20.35], [-5.58, 5.5, 31.16], [-2.57, 5.51, 30.95], [-3.57, 4.08, 28.78], [-4.58, 6.91, 28.9], [-5.58, 5.5, 26.48], [-2.57, 5.5, 26.48], [-3.59, 4.18, 24.16], [-4.46, 6.94, 23.97], [-5.63, 5.5, 21.59], [-2.47, 5.56, 21.95], [-1.56, 2.68, 31.16], [1.45, 2.68, 30.95], [0.45, 1.26, 28.78], [-0.56, 4.08, 28.9], [-1.56, 2.67, 26.48], [1.45, 2.67, 26.48], [0.43, 1.35, 23.95], [-0.69, 4.05, 24.17], [-1.96, 2.57, 21.51], [1.96, 2.71, 21.97], [-3.57, 8.33, 31.16], [-0.56, 8.34, 30.95], [-1.56, 6.91, 28.78], [-2.57, 9.74, 28.9], [-3.57, 8.33, 26.48], [-0.56, 8.33, 26.48], [-1.55, 6.9, 24.16], [-2.6, 9.77, 24.17], [-3.39, 8.16, 21.18], [-0.87, 8.58, 22.23], [0.45, 5.5, 31.16], [3.46, 5.51, 30.95], [2.46, 4.08, 28.78], [1.45, 6.91, 28.9], [0.45, 5.5, 26.48], [3.46, 5.5, 26.48], [2.52, 4.03, 24.27], [1.46, 6.94, 24.16], [0.55, 5.1, 21.8], [3.57, 5.14, 22.13]], "largest_force_eV_per_A": 0.025}, "notes_on_the_results": {"warnings": ["The joined cell has rearranged, moving an atom of Ni in Ni₃S₂ by 1.8 Å, and another search could end elsewhere.", "Alone, the slab of Ni₃S₂ has rearranged, moving an atom of Ni by 1.9 Å. Its bare levels are that slab's, and the work is measured against it.", "The method joins the film to the table's slab again only where under 0.5 J/m² of work is left, so this joined cell is the search's own, and may not be the lowest. A lower one would have a higher work, and could have another line-up and dipole.", "The comparison with measurements had each search's own bare slabs and joined cell, so it doesn't test a work that is found this way."]}, "run_times": ["structure search with the learned potential PET-MAD and D3 (115 atoms): 174 s on 16 vCPUs (AMD EPYC).", "r²SCAN+rVV10 relaxation of a slab in our DFT code, 4 runs (40 to 115 atoms): 66 to 3,574 s each on 16 vCPUs (AMD EPYC).", "r²SCAN+rVV10 single point of a slab in our DFT code, 4 runs (40 to 115 atoms): 85 to 3,160 s each on 16 vCPUs (AMD EPYC).", "r²SCAN+rVV10 relaxation of a slab in our DFT code, 3 runs (75 atoms): 58 to 74 s each on 16 vCPUs (AMD EPYC, Intel Xeon).", "r²SCAN+rVV10 single point of a slab in our DFT code, 3 runs (75 atoms): 107 to 115 s each on 16 vCPUs (AMD EPYC, Intel Xeon).", "r²SCAN+rVV10 single point of the table's slab in our DFT code (75 atoms): 155 s on 16 vCPUs (Intel Xeon)."]}